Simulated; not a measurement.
{"material": "Cd₀.₁₂₅Zn₀.₈₇₅O/ZnO on ZnO(0001)", "family": "junctions of wurtzite nitrides and oxides", "design": {"substrate": "ZnO", "face": "0001", "first": "Cd0.125Zn0.875O", "second": "ZnO"}, "junction": "Cd₀.₁₂₅Zn₀.₈₇₅O/ZnO on ZnO(0001)", "substrate": "ZnO", "face": "0001", "method": "VASP. Each layer is strained to the substrate's lattice and relaxed in r²SCAN+rVV10. Its band edges are HSE06's, plus the shift that spin–orbit coupling gives the valence edge in r²SCAN. A superlattice of the two, relaxed in r²SCAN, lines them up. An alloy's conduction edge is the centre of its lowest unfolded valley.", "check_against_measurements": {"summary": "Against ten measured wurtzite junctions, all with GaN or ZnO as one side, changes in the barrier for holes were worse than predicting none. That comes from ScAlN on GaN, which missed a second-hand value (Jin et al., 2020, as quoted by Lonergan et al., 2026) by 0.79 eV. Our DFT code gives the same barrier within 0.01, and the cause is unchecked. Scandium was left out of these rules after that was seen. The other nine missed by 0.07 on average, where their measured barriers average only 0.11 and none is over 0.25, so they miss the bar too. Of four barriers for electrons, two came out at about half the measured value, and one at over twice it. Larger barriers are unchecked, and the gaps weren't scored.", "properties": {"barrier for electrons": {"bar": "missed, with only four measured junctions against the six needed, which were 0.18 eV off on barriers that average 0.33", "least_change_taken_as_resolved": "0.35 eV"}, "barrier for holes": {"bar": "missed, with an error in a change of 0.25 eV, or 0.09 without one junction with scandium, where predicting no change has 0.17 and the bar is half of that", "least_change_taken_as_resolved": "0.35 eV"}}, "failed": {"barrier for holes, counting one junction with scandium, which was then left out of the family": "an error in a change of 0.25 eV, against a bar of 0.09 and 0.17 for predicting no change"}}, "limits": "The atoms are at rest and the interfaces abrupt. Each layer is taken as coherent and uniform, whether or not it could be grown so. This method's gaps are mostly too small, by up to about 0.3 eV in cubic III–V compounds, 0.5 in cubic II–VI ones and 0.9 in ZnO, so it can close a narrow gap that is really open. On this polar face the layers' polarisation gives them fields. The barriers are the steps at the interfaces, without those. An alloy's small cell can split its top valence bands without any strain, which lifts its valence edge. The small cell also mixes the valleys, so the conduction edge can lie 0.3 eV above the cell's lowest level, and is then uncertain by about 0.1. The line-up is the mean over two cuts of the alloy's cell, of which the first is shown.", "definition": "A barrier is the step in energy that a carrier meets in passing from the first layer into the second, as the mean of the superlattice's two interfaces. For electrons it is the second layer's conduction edge less the first's, and for holes the first layer's valence edge less the second's.", "barriers_eV": {"HSE06": {"electrons": 0.277, "holes": 0.078}, "HSE06 with spin–orbit coupling": {"electrons": 0.277, "holes": 0.075}}, "alignment_as_calculated": "of type I, with both carriers in the first layer, though its smaller barrier is near enough to zero for the method's error to change the type", "fields_along_0001_in_the_superlattices_layers_MV_per_cm": [-1.8, 2.7], "first_layer": {"material": "Cd0.125Zn0.875O", "cell": "one special quasirandom structure of 32 atoms", "unstrained_a_by_Vegards_law_A": 3.274, "mean_strain_in_plane_percent": -1.41, "strain_along_growth_axis_percent": 1.31, "mean_tensile_stress_in_plane_GPa": -2.9, "mean_bond_lengths_A": {"Cd–O": 2.153, "Zn–O": 1.968}, "band_gap_eV": {"HSE06": 2.136, "HSE06 with spin–orbit coupling": 2.12}, "HSE06_valleys_above_conduction_edge_eV": {"Γ": [0.0], "U": [4.77, 4.75, 4.77], "M": [5.25, 5.26, 5.25], "K": [6.54]}, "r2SCAN_splitting_of_top_two_valence_bands_by_strain_and_the_cells_low_symmetry_eV": 0.029, "structure_before_relaxing": {"cell_A": [[6.456, 0.0, 0.0], [-3.228, 5.591, 0.0], [0.0, 0.0, 10.672]], "symbols": ["Cd", "O", "Zn", "O", "Zn", "O", "Zn", "O", "Zn", "O", "Cd", "O", "Zn", "O", "Zn", "O", "Zn", "O", "Zn", "O", "Zn", "O", "Zn", "O", "Zn", "O", "Zn", "O", "Zn", "O", "Zn", "O"], "positions_A": [[0.0, 1.864, 1.334], [0.0, 1.864, 3.335], [1.614, 0.932, 4.002], [1.614, 0.932, 0.667], [0.0, 1.864, 6.67], [0.0, 1.864, 8.671], [1.614, 0.932, 9.338], [1.614, 0.932, 6.003], [-1.614, 4.659, 1.334], [-1.614, 4.659, 3.335], [0.0, 3.727, 4.002], [0.0, 3.727, 0.667], [-1.614, 4.659, 6.67], [-1.614, 4.659, 8.671], [0.0, 3.727, 9.338], [0.0, 3.727, 6.003], [3.228, 1.864, 1.334], [3.228, 1.864, 3.335], [4.842, 0.932, 4.002], [4.842, 0.932, 0.667], [3.228, 1.864, 6.67], [3.228, 1.864, 8.671], [4.842, 0.932, 9.338], [4.842, 0.932, 6.003], [1.614, 4.659, 1.334], [1.614, 4.659, 3.335], [3.228, 3.727, 4.002], [3.228, 3.727, 0.667], [1.614, 4.659, 6.67], [1.614, 4.659, 8.671], [3.228, 3.727, 9.338], [3.228, 3.727, 6.003]]}, "structure_after_relaxing": {"cell_A": [[6.456, 0.0, 0.0], [-3.228, 5.591, 0.0], [0.0, 0.0, 10.721]], "symbols": ["Cd", "O", "Zn", "O", "Zn", "O", "Zn", "O", "Zn", "O", "Cd", "O", "Zn", "O", "Zn", "O", "Zn", "O", "Zn", "O", "Zn", "O", "Zn", "O", "Zn", "O", "Zn", "O", "Zn", "O", "Zn", "O"], "positions_A": [[0.0, 1.868, 1.383], [-0.0, 1.777, 3.534], [1.642, 0.92, 4.073], [1.734, 0.894, 0.565], [-0.0, 1.795, 6.746], [0.0, 1.841, 8.725], [1.639, 0.93, 9.339], [1.625, 0.897, 6.051], [-1.622, 4.675, 1.268], [-1.722, 4.745, 3.232], [0.0, 3.827, 4.152], [0.0, 3.856, 0.556], [-1.661, 4.644, 6.764], [-1.646, 4.651, 8.72], [-0.0, 3.732, 9.31], [0.0, 3.706, 6.307], [3.228, 1.859, 1.361], [3.228, 1.868, 3.354], [4.814, 0.92, 4.073], [4.722, 0.894, 0.565], [3.228, 1.866, 6.685], [3.228, 1.878, 8.649], [4.817, 0.93, 9.339], [4.831, 0.897, 6.051], [1.622, 4.675, 1.268], [1.722, 4.745, 3.232], [3.228, 3.748, 3.984], [3.228, 3.706, 0.658], [1.661, 4.644, 6.764], [1.646, 4.651, 8.72], [3.228, 3.7, 9.409], [3.228, 3.719, 5.974]]}}, "second_layer": {"material": "ZnO", "cell": "four atoms", "unstrained_a_by_Vegards_law_A": 3.228, "mean_strain_in_plane_percent": 0.0, "strain_along_growth_axis_percent": -0.02, "mean_tensile_stress_in_plane_GPa": -0.1, "mean_bond_lengths_A": {"Zn–O": 1.97}, "band_gap_eV": {"HSE06": 2.491, "HSE06 with spin–orbit coupling": 2.472}, "HSE06_valleys_above_conduction_edge_eV": {"Γ": [-0.0], "U": [4.82, 4.82, 4.82], "M": [5.35, 5.35, 5.35], "K": [6.86]}, "r2SCAN_splitting_of_top_two_valence_bands_eV": 0.036, "structure_before_relaxing": {"cell_A": [[3.228, 0.0, 0.0], [-1.614, 2.796, 0.0], [0.0, 0.0, 5.214]], "symbols": ["Zn", "O", "Zn", "O"], "positions_A": [[0.0, 1.864, 1.304], [0.0, 1.864, 3.259], [1.614, 0.932, 3.91], [1.614, 0.932, 0.652]]}, "structure_after_relaxing": {"cell_A": [[3.228, 0.0, 0.0], [-1.614, 2.796, 0.0], [0.0, 0.0, 5.213]], "symbols": ["Zn", "O", "Zn", "O"], "positions_A": [[0.0, 1.864, 1.293], [-0.0, 1.864, 3.268], [1.614, 0.932, 3.899], [1.614, 0.932, 0.662]]}}, "superlattice_before_relaxing": {"cell_A": [[6.456, 0.0, 0.0], [-3.228, 5.591, 0.0], [0.0, 0.0, 31.72]], "symbols": ["Cd", "O", "Zn", "O", "Zn", "O", "Zn", "O", "Zn", "O", "Cd", "O", "Zn", "O", "Zn", "O", "Zn", "O", "Zn", "O", "Zn", "O", "Zn", "O", "Zn", "O", "Zn", "O", "Zn", "O", "Zn", "O", "Cd", "O", "Zn", "O", "Zn", "O", "Cd", "O", "Zn", "O", "Zn", "O", "Zn", "O", "Zn", "O", "Zn", "O", "Zn", "O", "Zn", "O", "Zn", "O", "Zn", "O", "Zn", "O", "Zn", "O", "Zn", "O", "Zn", "O", "Zn", "O", "Zn", "O", "Zn", "O", "Zn", "O", "Zn", "O", "Zn", "O", "Zn", "O", "Zn", "O", "Zn", "O", "Zn", "O", "Zn", "O", "Zn", "O", "Zn", "O", "Zn", "O", "Zn", "O"], "positions_A": [[0.0, 1.868, 1.383], [-0.0, 1.777, 3.534], [1.642, 0.92, 4.073], [1.734, 0.894, 0.565], [-0.0, 1.795, 6.746], [0.0, 1.841, 8.725], [1.639, 0.93, 9.339], [1.625, 0.897, 6.051], [-1.622, 4.675, 1.268], [-1.722, 4.745, 3.232], [0.0, 3.827, 4.152], [0.0, 3.856, 0.556], [-1.661, 4.644, 6.764], [-1.646, 4.651, 8.72], [-0.0, 3.732, 9.31], [0.0, 3.706, 6.307], [3.228, 1.859, 1.361], [3.228, 1.868, 3.354], [4.814, 0.92, 4.073], [4.722, 0.894, 0.565], [3.228, 1.866, 6.685], [3.228, 1.878, 8.649], [4.817, 0.93, 9.339], [4.831, 0.897, 6.051], [1.622, 4.675, 1.268], [1.722, 4.745, 3.232], [3.228, 3.748, 3.984], [3.228, 3.706, 0.658], [1.661, 4.644, 6.764], [1.646, 4.651, 8.72], [3.228, 3.7, 9.409], [3.228, 3.719, 5.974], [0.0, 1.868, 12.104], [-0.0, 1.777, 14.255], [1.642, 0.92, 14.793], [1.734, 0.894, 11.285], [-1.622, 4.675, 11.989], [-1.722, 4.745, 13.953], [0.0, 3.827, 14.873], [0.0, 3.856, 11.277], [3.228, 1.859, 12.082], [3.228, 1.868, 14.075], [4.814, 0.92, 14.793], [4.722, 0.894, 11.285], [1.622, 4.675, 11.989], [1.722, 4.745, 13.953], [3.228, 3.748, 14.705], [3.228, 3.706, 11.378], [0.0, 1.864, 17.374], [-0.0, 1.864, 19.349], [1.614, 0.932, 19.98], [1.614, 0.932, 16.743], [0.0, 1.864, 22.587], [-0.0, 1.864, 24.562], [1.614, 0.932, 25.193], [1.614, 0.932, 21.956], [0.0, 1.864, 27.8], [-0.0, 1.864, 29.775], [1.614, 0.932, 30.406], [1.614, 0.932, 27.169], [-1.614, 4.659, 17.374], [-1.614, 4.659, 19.349], [-0.0, 3.727, 19.98], [0.0, 3.727, 16.743], [-1.614, 4.659, 22.587], [-1.614, 4.659, 24.562], [-0.0, 3.727, 25.193], [0.0, 3.727, 21.956], [-1.614, 4.659, 27.8], [-1.614, 4.659, 29.775], [-0.0, 3.727, 30.406], [0.0, 3.727, 27.169], [3.228, 1.864, 17.374], [3.228, 1.864, 19.349], [4.842, 0.932, 19.98], [4.842, 0.932, 16.743], [3.228, 1.864, 22.587], [3.228, 1.864, 24.562], [4.842, 0.932, 25.193], [4.842, 0.932, 21.956], [3.228, 1.864, 27.8], [3.228, 1.864, 29.775], [4.842, 0.932, 30.406], [4.842, 0.932, 27.169], [1.614, 4.659, 17.374], [1.614, 4.659, 19.349], [3.228, 3.727, 19.98], [3.228, 3.727, 16.743], [1.614, 4.659, 22.587], [1.614, 4.659, 24.562], [3.228, 3.727, 25.193], [3.228, 3.727, 21.956], [1.614, 4.659, 27.8], [1.614, 4.659, 29.775], [3.228, 3.727, 30.406], [3.228, 3.727, 27.169]]}, "superlattice_after_relaxing": {"cell_A": [[6.456, 0.0, 0.0], [-3.228, 5.591, 0.0], [0.0, 0.0, 31.72]], "symbols": ["Cd", "O", "Zn", "O", "Zn", "O", "Zn", "O", "Zn", "O", "Cd", "O", "Zn", "O", "Zn", "O", "Zn", "O", "Zn", "O", "Zn", "O", "Zn", "O", "Zn", "O", "Zn", "O", "Zn", "O", "Zn", "O", "Cd", "O", "Zn", "O", "Zn", "O", "Cd", "O", "Zn", "O", "Zn", "O", "Zn", "O", "Zn", "O", "Zn", "O", "Zn", "O", "Zn", "O", "Zn", "O", "Zn", "O", "Zn", "O", "Zn", "O", "Zn", "O", "Zn", "O", "Zn", "O", "Zn", "O", "Zn", "O", "Zn", "O", "Zn", "O", "Zn", "O", "Zn", "O", "Zn", "O", "Zn", "O", "Zn", "O", "Zn", "O", "Zn", "O", "Zn", "O", "Zn", "O", "Zn", "O"], "positions_A": [[0.0, 1.872, 1.41], [0.0, 1.803, 3.562], [1.645, 0.947, 4.076], [1.732, 0.909, 0.592], [-0.0, 1.811, 6.73], [-0.0, 1.854, 8.713], [1.638, 0.941, 9.313], [1.627, 0.913, 6.054], [-1.63, 4.695, 1.294], [-1.73, 4.77, 3.255], [-0.0, 3.858, 4.147], [-0.0, 3.874, 0.631], [-1.66, 4.659, 6.748], [-1.646, 4.662, 8.705], [-0.0, 3.745, 9.284], [0.0, 3.721, 6.303], [3.228, 1.885, 1.354], [3.228, 1.887, 3.356], [4.811, 0.947, 4.076], [4.724, 0.909, 0.592], [3.228, 1.882, 6.677], [3.228, 1.889, 8.639], [4.818, 0.941, 9.313], [4.829, 0.913, 6.054], [1.63, 4.695, 1.294], [1.73, 4.77, 3.255], [3.228, 3.759, 3.987], [3.228, 3.733, 0.67], [1.66, 4.659, 6.748], [1.646, 4.663, 8.705], [3.228, 3.711, 9.384], [3.228, 3.732, 5.976], [-0.0, 1.87, 12.072], [-0.0, 1.777, 14.229], [1.644, 0.921, 14.756], [1.735, 0.901, 11.261], [-1.623, 4.681, 11.949], [-1.729, 4.749, 13.917], [-0.0, 3.835, 14.815], [-0.0, 3.86, 11.255], [3.228, 1.867, 12.048], [3.228, 1.869, 14.043], [4.812, 0.921, 14.756], [4.721, 0.901, 11.261], [1.622, 4.681, 11.949], [1.728, 4.749, 13.917], [3.228, 3.747, 14.665], [3.227, 3.713, 11.353], [-0.0, 1.788, 17.387], [0.0, 1.81, 19.364], [1.62, 0.904, 20.004], [1.631, 0.884, 16.734], [0.0, 1.834, 22.598], [0.0, 1.852, 24.564], [1.609, 0.917, 25.204], [1.618, 0.904, 21.969], [0.0, 1.883, 27.813], [0.0, 1.891, 29.785], [1.634, 0.953, 30.365], [1.607, 0.945, 27.168], [-1.657, 4.633, 17.437], [-1.632, 4.626, 19.396], [0.0, 3.682, 19.976], [-0.0, 3.699, 16.973], [-1.604, 4.629, 22.599], [-1.609, 4.647, 24.565], [0.0, 3.712, 25.206], [0.0, 3.694, 21.952], [-1.618, 4.671, 27.799], [-1.623, 4.673, 29.759], [0.0, 3.765, 30.399], [0.0, 3.742, 27.17], [3.228, 1.852, 17.373], [3.228, 1.838, 19.343], [4.836, 0.904, 20.004], [4.825, 0.885, 16.734], [3.228, 1.828, 22.618], [3.228, 1.847, 24.581], [4.848, 0.916, 25.204], [4.838, 0.904, 21.969], [3.228, 1.885, 27.765], [3.228, 1.901, 29.725], [4.822, 0.953, 30.365], [4.85, 0.945, 27.168], [1.656, 4.634, 17.437], [1.632, 4.626, 19.396], [3.228, 3.682, 20.043], [3.228, 3.705, 16.664], [1.604, 4.629, 22.599], [1.609, 4.647, 24.565], [3.228, 3.72, 25.189], [3.228, 3.694, 21.997], [1.619, 4.671, 27.799], [1.623, 4.673, 29.759], [3.228, 3.741, 30.414], [3.228, 3.748, 27.15]]}, "run_times": ["r²SCAN+rVV10 relaxation of a strained layer in VASP, 2 runs (4 to 32 atoms): 170 to 1,821 s each on 16 vCPUs (AMD EPYC, Intel Xeon).", "r²SCAN and HSE06 levels of a strained layer in VASP, 2 runs (4 to 32 atoms): 267 to 4,910 s each on 16 vCPUs (AMD EPYC, Intel Xeon).", "r²SCAN levels of a strained layer, without and with spin–orbit coupling, in VASP, 2 runs (4 to 32 atoms): 101 to 822 s each on 16 vCPUs (AMD EPYC, Intel Xeon).", "r²SCAN relaxation of the superlattice in VASP, 2 runs (96 atoms): 2,923 to 4,549 s each on 60 vCPUs (AMD EPYC, Intel Xeon)."]}